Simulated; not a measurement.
{"material": "amorphous In₁₀Sb₈Te₈₂", "family": "selector and phase-change alloys", "design": {"base": "Te", "second": "In", "second_percent": 10, "third": "Sb", "third_percent": 8, "fourth": null, "fourth_percent": 0}, "nominal_atomic_percent": {"In": 10.0, "Sb": 8.0, "Te": 82.0}, "method": "A learned potential (a NEP) made 4 melts of about 100 atoms at 1400 K. The DFT code then cooled them on r²SCAN+rVV10's own forces, from 1200 to 300 K at 14 K/ps under 0.3 GPa, at Γ, with large-core PAW datasets, a cutoff of 300 eV, a smearing of 0.15 eV, steps of 12 fs and a loose convergence of the electrons. It then relaxed the atoms and the volume at 0 K, with its usual datasets. The load was chosen to bring six trial glasses near their measured densities when a learned potential cooled them. So fast a quench leaves more disorder than a real glass has, and the composition may really crystallise or unmix. The DFT code calculated the cells in r²SCAN+rVV10 at Γ, without spin. A cell counts as relaxed if no force is over 0.15 eV/Å. A learned potential proposes how the ions follow a strain or a field, and directions in which it slides are pinned. That can leave one cell's modulus a fifth too high. The moduli are Voigt's averages, an upper bound. Neighbours are counted within 0.4 Å of the sum of their covalent radii but not across four-membered rings, and their means are over the atoms. The mean bond length averages each kind of bond's median. The formation energy is from the elements' crystals, in the same build and at the same cutoff but on their own k-meshes, with no correction. The electrons' responses are plain r²SCAN's. ε∞ and the Born charges are by perturbation theory, on a shifted 2×2×2 mesh. The spectrum is the DFT code's, of independent electrons on a 2×2×2 mesh, with the empty bands raised by HSE06's shift. Tauc's line is fitted where α is 100,000 to 400,000 per cm. The index is at 1550 nm, from that spectrum alone. The index leaves out the defects' absorption, below the Tauc gap or under 0.25 eV in r²SCAN. From that cut up to the foot of the range of Tauc's fit, or to 0.2 eV above the cut if that is higher, ε₂ is capped by a curve of Tauc's form, (1 − cut/E)², which is scaled to meet the spectrum there, so that ε₂ falls to zero with no step. That shape is a choice. The index's standard error holds the cut and the cap still. A nearly gapless cell's index can be a fifth from the others'. The gap between a cell's HSE06 levels is left out where its gap at Γ in r²SCAN+rVV10 is under 0.25 eV, as such a cell may have a lower state with spin. In plain r²SCAN the mean gap of the cells whose HSE06 gaps are given is 0.59 eV at Γ, but 0.45 eV on the spectrum's mesh, so a gap at Γ can overstate a cell's band gap.", "check_against_measurements": "None of these values has been checked against measurements.", "density_g_per_cm3": {"mean": 5.648, "standard_error": 0.02, "cells": 4}, "youngs_modulus_gpa": null, "refractive_index": {"mean": 4.264, "standard_error": 0.076, "cells": 4}, "static_dielectric_constant": {"mean": 33.786, "standard_error": 0.538, "cells": 3}, "tauc_gap_ev": {"mean": 0.807, "standard_error": 0.055, "cells": 4}, "mean_coordination": {"mean": 2.555, "standard_error": 0.01, "cells": 4}, "mean_bond_length_angstrom": {"mean": 2.837, "standard_error": 0.002, "cells": 4}, "formation_energy_ev_per_atom": {"mean": -0.013, "standard_error": 0.001, "cells": 4}, "reuss_lower_bound_on_youngs_modulus_gpa": null, "neighbours": {"In": {"Te": {"number": 4.05, "median_distance_angstrom": 2.832}}, "Sb": {"Te": {"number": 3.125, "median_distance_angstrom": 2.855}}, "Te": {"In": {"number": 0.494, "median_distance_angstrom": 2.832}, "Sb": {"number": 0.305, "median_distance_angstrom": 2.855}, "Te": {"number": 1.518, "median_distance_angstrom": 2.834}}}, "spectrum": {"note": "Near and below the gap it includes the defect states that so fast a quench leaves. There one cell's transition can dominate, and so coarse a mesh can exaggerate it.", "photon_energy_ev": [0.3, 0.8, 1.3, 1.8, 2.3, 2.8, 3.3, 3.8], "epsilon_2": [0.0, 2.226, 7.795, 16.094, 19.027, 17.702, 14.509, 11.158]}, "each_cells_hse06_gap_between_levels_at_gamma_ev": [null, 0.836, 0.686, 1.082], "hse06_shift_of_the_spectrum_ev": 0.308, "each_cells_refractive_index": [4.424, 4.256, 4.309, 4.059], "notes_on_the_results": {"why_null": "Values of youngs_modulus_gpa and reuss_lower_bound_on_youngs_modulus_gpa that aren't known to be sound are left out.", "remarks": ["Cell 1 gave no response to a field. Its gap in r²SCAN is under 0.25 eV, at Γ or on a 2×2×2 mesh, which is too narrow for a response to a field.", "HSE06's highest filled and lowest empty levels at Γ may be a defect's.", "HSE06's shift is how much further apart it puts the six levels on each side of the gap, on average, than r²SCAN does.", "Tauc's line is fitted to the cells' mean r²SCAN spectrum of independent electrons, raised by HSE06's shift, where α is 100,000 to 400,000 cm⁻¹.", "The cells that have a spectrum have a mean density of 5.648 g/cm³.", "The index depends on the place and the shape of its cut. With a linear ramp from 0.2 eV below the cut to 0.2 eV above it, in place of the cap, it would be 4.332."]}, "run_times": ["melt and quench on a learned NEP in LAMMPS, and an anneal on PET-MAD-S 1.6, of which only 4 hot melts are used here, 6 runs (100 atoms): 915 to 988 s each on 4 vCPUs (AMD EPYC).", "r²SCAN+rVV10 dynamics in the DFT code, for one of a quench's four stages, 16 runs (100 atoms): 172 to 348 s each on one H100.", "r²SCAN+rVV10 relaxation, 4 runs (100 atoms): 113 to 807 s each on 8 vCPUs (AMD EPYC, Intel Xeon).", "r²SCAN optical spectrum and HSE06 levels in the DFT code, 4 runs (100 atoms): 138 to 276 s each on 16 vCPUs (AMD EPYC, Intel Xeon).", "r²SCAN+rVV10 elastic constants in the DFT code, with the ions' moves proposed by the learned potential PET-MAD-S 1.6, 4 runs (100 atoms): 189 to 322 s each on 16 vCPUs (AMD EPYC, Intel Xeon).", "r²SCAN response to a field in the DFT code, 3 runs (100 atoms): 27 to 46 s each on one H100.", "r²SCAN+rVV10 force constants in the DFT code, along moves proposed by the learned potential PET-MAD-S 1.6, 3 runs (100 atoms): 132 to 149 s each on 16 vCPUs (AMD EPYC, Intel Xeon)."]}